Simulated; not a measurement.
{"formula": "Ca2NiCoN2", "space_group": "P4_2/mnm", "property": "relaxed structure and formation energy", "method": {"name": "r²SCAN", "program": "dft", "known_error": "On magnetic metals in our tests, it missed measured formation enthalpies by 0.08 eV per atom and volumes by 2% on average. Its competing phases and elements may have used any of our builds. Put on one zero, their energies agreed within 0.13 meV per atom in nine of ten, but about one magnetic run in fifty ended in another state."}, "notes": ["A learned potential took the relaxation's first steps, and DFT finished it. No distortion of lower symmetry was looked for, except any that an order of spins or orbitals brings, so the crystal may be unstable against one.", "The hull is built from a list of measured and predicted phases of these elements, in the same method. Most of those were relaxed by a learned potential and then loosely by DFT, which in a few left the potential's cell as it was.", "In our tests the cohesive energies of 22 transition metals missed by 0.4 eV per atom on average, and a compound carries its elements' errors in proportion.", "The states at the Fermi level are averaged over about 0.1 eV.", "Our list of phases has no other structure of this formula, so none was compared.", "r²SCAN can give a metal moments that are too large, or that the real one lacks, and can choose the wrong order."], "caution": "Some of these results are doubtful; see the notes after them.", "values": {"formation_energy_eV_per_atom": -0.726, "energy_above_hull_meV_per_atom": 9, "cohesive_energy_eV_per_atom": 4.58, "band_gap_eV": 0.0, "states_at_fermi_level_per_eV_per_atom": 0.23, "unenhanced_sommerfeld_coefficient_mJ_per_K2_per_mol_of_atoms": 0.55, "density_g_per_cm3": 4.25, "volume_Å3_per_atom": 14.7, "magnetic_order": "ferrimagnetic", "kind_of_order_is_decided_in_this_method": true, "net_moment_μB_per_formula_unit": 1.0, "dimensions_of_bonding": 3, "is_polar": false, "nearest_neighbours_Å": {"Co–N": 1.75, "Ni–N": 1.79, "Ca–N": 2.5}, "neighbours": {"Ca": "4 N at 2.50 Å, 4 Ni at 3.06 Å and 4 Co at 3.06 Å [CaN₄ tetrahedron, angles 90 to 120°]", "Ni": "2 N at 1.79 Å (180° apart) and 8 Ca at 3.06 Å", "Co": "2 N at 1.75 Å (180° apart) and 8 Ca at 3.06 Å", "N": "1 Co at 1.75 Å, 1 Ni at 1.79 Å (Co–N–Ni 180°) and 4 Ca at 2.50 Å [NCoNiCa₄ octahedron]"}, "shortest_distances_of_other_pairs_Å": {"Ca–Ca": 3.53, "Ni–Co": 3.53}, "lowest_mixture_of_other_formulas": [{"formula": "CaCoN", "space_group": "P4_2/mmc", "share_of_atoms": 0.5, "formation_energy_eV_per_atom": -0.709, "structure_is_by_analogy": true}, {"formula": "CaNiN", "space_group": "P4_2/mmc", "share_of_atoms": 0.5, "formation_energy_eV_per_atom": -0.76, "structure_is_from": "the Materials Project"}], "energy_above_that_mixture_meV_per_atom": 9}, "structure": {"cell": {"a": 5.002, "c": 7.053}, "sites": [["Ca", "4d", 0, 0.5, 0.25], ["Ni", "2a", 0, 0, 0], ["Co", "2b", 0, 0, 0.5], ["N", "4f", 0.2528, 0.2528, 0]], "relaxed_in": "r²SCAN", "before_relaxation": {"source": "a calculated one, made by putting other elements into a structure from the Materials Project or the Crystallography Open Database and relaxing it with the learned potential PET-OMat", "space_group": "P4_2/mnm", "cell": {"a": 4.984, "c": 7.15}, "sites": [["Ca", "4d", 0, 0.5, 0.25], ["Ni", "2a", 0, 0, 0], ["Co", "2b", 0, 0, 0.5], ["N", "4f", 0.2533, 0.2533, 0]]}}, "notes_on_the_results": {"notes": ["Through its 4 N, Ca shares edges with 2 Ca, and corners with 8 Ca (Ca–N–Ca 90 to 179°). That count leaves out Ni and Co.", "The formation energy is relative to fcc Ca, ferromagnetic fcc Ni, ferromagnetic fcc Co (lower in r²SCAN than its usual form) and N₂ molecules.", "Its electrons could fill whole bands, but these overlap the next by at least 0.85 eV.", "Without a U, r²SCAN may turn an insulating nitride with moments into a metal: in our tests HSE06 opened a gap of over 0.3 eV in 12 of 40 such metals."]}, "run_times": {"relaxation_and_ground_state": ["r²SCAN single point, 2 runs (12 atoms, spin-polarised): 82 s (256 k-points, light settings) and 2.4 min (64 k-points) on 4 vCPUs (Intel Xeon).", "r²SCAN relaxation, 2 runs (spin-polarised): 8 s (12 atoms, 216 k-points, 5 steps) and 36 s (24 atoms, 108 k-points, 6 steps) on 16 vCPUs (AMD EPYC).", "r²SCAN relaxation (12 atoms, 490 k-points, spin-polarised, 4 steps): 4 s on one H100 GPU.", "r²SCAN single point, 17 runs: from 21 s (12 atoms, 256 k-points, light settings) to 3.5 min (24 atoms, 240 k-points, spin-polarised) on 4 vCPUs, summing to 19 min.", "r²SCAN single point, 2 runs (spin-polarised): 13 s (12 atoms, 490 k-points) and 20 s (24 atoms, 128 k-points, light settings) on 16 vCPUs (AMD EPYC).", "r²SCAN single point with band energies, 2 runs (12 atoms, 512 k-points, spin-polarised): 45 s (bands at 23 k-points) and 73 s (bands at 144 k-points) on 4 vCPUs (Intel Xeon 6975P-C).", "Together these used 2.0 vCPU-hours and 4 s of an H100."]}}